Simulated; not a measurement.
{"formula": "Ba2Cu3AgSb4", "space_group": "P-4m2", "property": "orbital make-up of the electronic states", "method": {"name": "r²SCAN+rVV10, with Löwdin's projections of the states", "program": "our DFT code", "known_error": "In our tests on 61 crystals, our DFT code and VASP agreed within 0.05 eV on a centre and 1 point on a share nine times in ten, but another choice of orbitals often changes a share by 10 to 60% of itself, and typically moves a centre by 0.1 eV, or by 0.3 for an early metal's d and 0.7 for a metal's p."}, "notes": ["Our DFT code projects the states on free atoms' orbitals, made orthogonal by Löwdin's method, and our own script averages over energy, so counts and shares are approximate.", "A shell's centre is the mean energy of the middle 80% of its filled states, over all its element's atoms, and its marks are the means around their 10% and 90% points. Its count includes its share of the bonds, so a formally empty shell has one too.", "Energies are from the Fermi level, and states are counted down to −12 eV, or −17 for Ba 5p, Sb 5s and Sb 5p. A shell may have gaps between its marks, so its centre is a mean and needn't be a level. Weight in a distant band can pull a mark far out, and the centre too.", "Densities of states are of both spins, and are converged to about 5%, except beside narrow peaks and in dips. Those at the Fermi level are averaged over about 0.1 eV, so beside a steep edge they take in its tail.", "The rest of the states lies in shells that aren't named, such as most elements' outer s, or in no orbital, as between the atoms. Most metals' empty p shells aren't projected on, so their neighbours' counts and shares take in part of that weight.", "The empty d shell of Ba is projected on for the shares, and not for the counts.", "The d shell of Ba is wide enough to take in part of the neighbours' states, so its weight at the Fermi level can be too high.", "These states are calculated without spin–orbit coupling, which would split Ba 5p and Sb 5p."], "values": {"filled_shells": {"Ba 5p": {"electrons_per_atom": 6.0, "centre_eV": -13.53, "lower_mark_eV": -13.7, "upper_mark_eV": -12.7}, "Cu 3d": {"electrons_per_atom": 9.8, "centre_eV": -2.95, "lower_mark_eV": -3.8, "upper_mark_eV": -1.9}, "Ag 4d": {"electrons_per_atom": 9.8, "centre_eV": -5.02, "lower_mark_eV": -5.4, "upper_mark_eV": -3.6}, "Sb 5s": {"electrons_per_atom": 1.8, "centre_eV": -9.36, "lower_mark_eV": -11.0, "upper_mark_eV": -4.3}, "Sb 5p": {"electrons_per_atom": 4.1, "centre_eV": -2.83, "lower_mark_eV": -5.8, "upper_mark_eV": -0.6}}, "states_at_the_fermi_level_per_eV_per_atom": 0.33, "mean_states_per_eV_per_atom_in_ranges_from_the_fermi_level": {"−1.5 to 0 eV": 0.52, "−0.3 to 0 eV": 0.4, "0 to 0.3 eV": 0.28, "0 to 1.5 eV": 0.18}, "shares_at_the_fermi_level_percent": {"Sb 5p": 62, "Cu 3d": 15, "Ba 5d": 11, "Sb 5s": 4, "Ag 4d": 3, "the rest": 6}, "states_at_the_fermi_level_per_eV_per_atom_of_its_element": {"Ba 5d": 0.18, "Cu 3d": 0.16, "Ag 4d": 0.097, "Sb 5s": 0.031, "Sb 5p": 0.51}}, "structure": {"cell": {"a": 4.724, "c": 10.787}, "sites": [["Ba", "2g", 0, 0.5, 0.2445], ["Cu", "1a", 0, 0, 0], ["Cu", "2g", 0, 0.5, 0.6216], ["Ag", "1b", 0.5, 0.5, 0], ["Sb", "1c", 0.5, 0.5, 0.5], ["Sb", "1d", 0, 0, 0.5], ["Sb", "2g", 0, 0.5, 0.8648]], "relaxed_in": "r²SCAN+rVV10", "starting_structure": "a calculated one from the Alexandria database"}, "ground_state": {"method": "r²SCAN+rVV10", "program": "our DFT code", "energy_above_hull_meV_per_atom": 12, "magnetic_order": "none"}, "notes_on_the_results": {"notes": ["Within 1.5 eV of the Fermi level the density of states, per eV and atom and averaged over about 0.1 eV, is highest (0.74) at the lower end of that range. Within 1.5 eV of the Fermi level it is lowest (0.13) at +0.65 eV."]}, "run_times": {"this_property": ["Our DFT code, r²SCAN+rVV10 single point with density of states, 2 runs (10 atoms, 256 k-points, 1,176-point k-mesh for the density of states): 39 to 52 s each on 16 vCPUs (AMD EPYC).", "Of these, the runs added for the analysis of the shells (methods run: r²SCAN+rVV10) used 10 vCPU-minutes.", "Of these, the runs added for the analysis of the Fermi level (methods run: r²SCAN+rVV10) used 14 vCPU-minutes.", "A calculation may also rest on runs that weren't added for it."]}}